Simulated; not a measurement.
{"material": "amorphous Ti₀.₆Si₀.₄O₁.₄₅N₀.₃₆ on InP", "family": "amorphous insulators on silicon, germanium and other cubic channels", "design": {"channel": "InP", "host": "Ti", "guest": "Si", "share": 0.4, "nitrogen": 0.2}, "what": "one periodic stack of amorphous Ti₀.₆Si₀.₄O₁.₄₅N₀.₃₆ and InP(001), with two interfaces", "formula": "In48Ti33N22O89P40Si22", "method": "A stack is periodic, with two abrupt interfaces on InP(001), and has no native oxide, interlayer, hydrogen or fixed charge. Both of the channel's faces end in In. The insulator has just enough extra anions to take the electrons of the faces' cut bonds. The insulator was melted and quenched between the faces by the learned potential PET-MAD, with every mass set to 25 u, under restraints that keep the channel whole, its back bonds free of anions, the anions apart and the film unpolarised. Then r²SCAN relaxed it for up to about eight steps at one k-point, with the channel's inner planes held, and lined up the two sides by the potentials at their atoms. The insulator's edges are medians over 6 cells of the glass alone, which PET-MAD quenched and r²SCAN relaxed. They are from PBE0 with 1/ε∞ of exact exchange, in one snapshot of PET-MAD's zero-point and 300 K vibrations. The channel's edges are HSE06's at r²SCAN's lattice, with the valence edge raised as spin–orbit coupling raises r²SCAN's. The code is our DFT code, but for the channel's lattice and spin–orbit shift and the glass's ε∞, which are VASP's.", "check_against_measurements": {"summary": "This method failed its check, against internal photoemission from one group on 12 channels and photoemission from seven groups on silicon. Between channels, a change in the insulator's conduction edge over the channel's valence edge was 0.68 eV off (root mean square), where 0.5 was allowed and predicting no change gives 0.70. A change of insulator was 0.69 eV off for electrons, against 0.64, and 0.87 for holes, against 0.92. Without silica, both were about twice as far off as predicting no change. Against internal photoemission, the conduction edges of insulators other than silica lay 0.5 eV too low on silicon, on average, and 0.5 eV too high on germanium. Barriers for holes were 0.7 eV too high on average, and Al₂O₃'s and HfO₂'s on silicon 0.9 to 2.3 eV too high. Nine of the alloy channels weren't compared, SiGe among them. The channel's gap, which the barrier for electrons subtracts, is unchecked, as are the density, the permittivity and the bonds.", "properties": {}}, "caveats": ["The potential feels no long-range field, and it sets where the ions near the interface end up, and so the interface's dipole. Melting eight pairs again in r²SCAN moved their mean barriers by up to 0.7 eV, and the standard errors leave that out.", "A stack has a gap if r²SCAN gives it over 0.3 eV at its one k-point. The others are averaged in, and the mean is unsound if they are the majority.", "By our own rule, a cell is partly crystallised if its cations' strongest Bragg peak is over half a perfect crystal's. Glassy ones have 0.15 to 0.4 of it, and some lie between.", "The hybrid's gaps of these glasses can miss those of real films by about 2 eV either way. Silica's is 9.9 eV against a measured 8.9 (Afanas'ev and Stesmans, 2000)."], "this_stack": {"electron_barrier_ev": 1.472, "hole_barrier_ev": 1.919, "r2scan_gap_at_one_k_point_ev": 1.609}, "mean_of_all_stacks": {"electron_barrier_ev": 1.77, "hole_barrier_ev": 1.621, "percent_with_a_gap": 100.0}, "partly_crystallised": false, "strongest_bragg_peak_of_the_cations": 0.177, "mean_atom_of_the_channel_faces": {"bonds_to_insulator_anions": 2.312, "bonds_to_insulator_cations": 0.312, "bonds_along_the_face": 0.0, "share_with_under_four_bonds": 0.0}, "largest_force_left_ev_angstrom": 0.231, "quench_ps": 14.4, "structure_from_learned_potential": {"lattice_angstrom": [[11.81, 0.0, 0.0], [0.0, 11.81, 0.0], [0.0, 0.0, 32.52]], "sites_fractional": [["In", 0.007, 0.0144, 0.4433], ["In", 0.2216, 0.2444, 0.4578], ["In", 0.9864, 0.528, 0.4638], ["In", 0.2614, 0.7481, 0.4567], ["In", 0.4699, 0.0211, 0.4519], ["In", 0.7651, 0.2401, 0.4643], ["In", 0.4733, 0.4401, 0.4615], ["In", 0.7668, 0.8133, 0.4513], ["P", 0.106, 0.3864, 0.4153], ["P", 0.3574, 0.1433, 0.4052], ["P", 0.1362, 0.8706, 0.4079], ["P", 0.3841, 0.6097, 0.4144], ["P", 0.6287, 0.3597, 0.4132], ["P", 0.8704, 0.1327, 0.4047], ["P", 0.607, 0.8892, 0.408], ["P", 0.8646, 0.6449, 0.4137], ["In", 0.0022, 0.2574, 0.3631], ["In", 0.2517, 0.0001, 0.3619], ["In", 0.0014, 0.7508, 0.3641], ["In", 0.2473, 0.4997, 0.3669], ["In", 0.5034, 0.253, 0.3631], ["In", 0.7464, 0.0012, 0.3618], ["In", 0.4965, 0.7423, 0.3648], ["In", 0.7451, 0.4987, 0.3675], ["P", 0.125, 0.125, 0.3178], ["P", 0.375, 0.375, 0.3178], ["P", 0.125, 0.625, 0.3178], ["P", 0.375, 0.875, 0.3178], ["P", 0.625, 0.125, 0.3178], ["P", 0.875, 0.375, 0.3178], ["P", 0.625, 0.625, 0.3178], ["P", 0.875, 0.875, 0.3178], ["In", 0.0, 0.0, 0.2724], ["In", 0.25, 0.25, 0.2724], ["In", 0.0, 0.5, 0.2724], ["In", 0.25, 0.75, 0.2724], ["In", 0.5, 0.0, 0.2724], ["In", 0.75, 0.25, 0.2724], ["In", 0.5, 0.5, 0.2724], ["In", 0.75, 0.75, 0.2724], ["P", 0.125, 0.375, 0.227], ["P", 0.375, 0.125, 0.227], ["P", 0.125, 0.875, 0.227], ["P", 0.375, 0.625, 0.227], ["P", 0.625, 0.375, 0.227], ["P", 0.875, 0.125, 0.227], ["P", 0.625, 0.875, 0.227], ["P", 0.875, 0.625, 0.227], ["In", 0.0, 0.25, 0.1816], ["In", 0.25, 0.0, 0.1816], ["In", 0.0, 0.75, 0.1816], ["In", 0.25, 0.5, 0.1816], ["In", 0.5, 0.25, 0.1816], ["In", 0.75, 0.0, 0.1816], ["In", 0.5, 0.75, 0.1816], ["In", 0.75, 0.5, 0.1816], ["P", 0.125, 0.125, 0.1362], ["P", 0.375, 0.375, 0.1362], ["P", 0.125, 0.625, 0.1362], ["P", 0.375, 0.875, 0.1362], ["P", 0.625, 0.125, 0.1362], ["P", 0.875, 0.375, 0.1362], ["P", 0.625, 0.625, 0.1362], ["P", 0.875, 0.875, 0.1362], ["In", 0.0048, 0.9994, 0.0895], ["In", 0.2549, 0.2434, 0.09], ["In", 0.0072, 0.4973, 0.089], ["In", 0.2477, 0.7483, 0.091], ["In", 0.503, 0.9949, 0.0894], ["In", 0.7644, 0.2385, 0.0926], ["In", 0.5061, 0.4951, 0.093], ["In", 0.7508, 0.7478, 0.0892], ["P", 0.1428, 0.3751, 0.0445], ["P", 0.3829, 0.1204, 0.0418], ["P", 0.1295, 0.8745, 0.0445], ["P", 0.3723, 0.6087, 0.0484], ["P", 0.6327, 0.3607, 0.0519], ["P", 0.8884, 0.1291, 0.0415], ["P", 0.6213, 0.8657, 0.0412], ["P", 0.8794, 0.6248, 0.0439], ["In", 0.0086, 0.2722, 0.9966], ["In", 0.2622, 0.9887, 0.9972], ["In", 0.9914, 0.7642, 0.9969], ["In", 0.315, 0.4512, 0.9979], ["In", 0.5348, 0.2322, 0.0004], ["In", 0.7604, 0.9936, 0.0012], ["In", 0.4596, 0.7509, 0.0023], ["In", 0.754, 0.4804, 0.0081], ["N", 0.7461, 0.5467, 0.6707], ["Ti", 0.1353, 0.7378, 0.7369], ["N", 0.8928, 0.6312, 0.6123], ["O", 0.6282, 0.1209, 0.4812], ["Si", 0.0215, 0.1863, 0.7457], ["Si", 0.2351, 0.7704, 0.8384], ["O", 0.5823, 0.0158, 0.8888], ["O", 0.3252, 0.1021, 0.6309], ["Si", 0.7463, 0.877, 0.6918], ["O", 0.5834, 0.1325, 0.5677], ["N", 0.6153, 0.4543, 0.6048], ["O", 0.8874, 0.3842, 0.9739], ["N", 0.6772, 0.2915, 0.74], ["O", 0.0206, 0.0717, 0.7741], ["Ti", 0.483, 0.4986, 0.6392], ["O", 0.2428, 0.3443, 0.5625], ["N", 0.7507, 0.8976, 0.7444], ["Ti", 0.5085, 0.9585, 0.6841], ["N", 0.7879, 0.1557, 0.8765], ["O", 0.1346, 0.8311, 0.5153], ["O", 0.2788, 0.7228, 0.8823], ["O", 0.4098, 0.8567, 0.6609], ["Ti", 0.7023, 0.0812, 0.6187], ["Ti", 0.8805, 0.8827, 0.9149], ["Ti", 0.9589, 0.024, 0.6651], ["O", 0.0486, 0.4715, 0.8102], ["Ti", 0.2184, 0.4627, 0.597], ["O", 0.7072, 0.3331, 0.5333], ["Ti", 0.187, 0.1532, 0.6579], ["O", 0.3386, 0.454, 0.6334], ["O", 0.6603, 0.1206, 0.9673], ["Si", 0.5567, 0.613, 0.7324], ["O", 0.3019, 0.2661, 0.814], ["Ti", 0.3064, 0.2005, 0.7574], ["O", 0.1273, 0.69, 0.9659], ["O", 0.7411, 0.8641, 0.8916], ["Ti", 0.1449, 0.9912, 0.7971], ["O", 0.9632, 0.5821, 0.6817], ["O", 0.9442, 0.9432, 0.7118], ["O", 0.8405, 0.4685, 0.7492], ["O", 0.9923, 0.2458, 0.5569], ["O", 0.4766, 0.6885, 0.7614], ["N", 0.6099, 0.8409, 0.6801], ["Ti", 0.1616, 0.9933, 0.8944], ["O", 0.6151, 0.8823, 0.8232], ["Ti", 0.6099, 0.6217, 0.5697], ["O", 0.8277, 0.4289, 0.4804], ["O", 0.9887, 0.6016, 0.5338], ["O", 0.5089, 0.6211, 0.6833], ["O", 0.0795, 0.4974, 0.6199], ["O", 0.3074, 0.9417, 0.8963], ["O", 0.9168, 0.577, 0.9327], ["O", 0.978, 0.001, 0.8967], ["Ti", 0.1899, 0.9793, 0.5132], ["O", 0.5319, 0.4843, 0.7485], ["O", 0.2669, 0.1975, 0.705], ["Si", 0.6169, 0.8895, 0.873], ["O", 0.2288, 0.5852, 0.564], ["O", 0.3457, 0.8084, 0.8115], ["O", 0.2978, 0.9758, 0.4772], ["O", 0.2707, 0.0551, 0.7743], ["Si", 0.8356, 0.2798, 0.8567], ["N", 0.6643, 0.7156, 0.6117], ["O", 0.2353, 0.9745, 0.5696], ["O", 0.554, 0.3876, 0.6784], ["N", 0.8743, 0.3964, 0.8854], ["O", 0.5637, 0.0331, 0.6373], ["O", 0.1395, 0.5823, 0.7462], ["Ti", 0.3838, 0.8168, 0.9166], ["Si", 0.5502, 0.3612, 0.7281], ["O", 0.1019, 0.5932, 0.8876], ["N", 0.2209, 0.4635, 0.9429], ["Si", 0.1504, 0.5533, 0.7946], ["O", 0.7771, 0.9871, 0.6624], ["O", 0.2841, 0.7778, 0.7363], ["N", 0.1257, 0.0929, 0.847], ["O", 0.8939, 0.6141, 0.8527], ["Si", 0.3527, 0.2889, 0.5389], ["Ti", 0.2111, 0.6194, 0.9293], ["O", 0.5973, 0.5029, 0.502], ["N", 0.3571, 0.3256, 0.4889], ["N", 0.1044, 0.1191, 0.4906], ["Ti", 0.6377, 0.0306, 0.5253], ["O", 0.3925, 0.8895, 0.9705], ["Ti", 0.6508, 0.1381, 0.9088], ["Si", 0.7264, 0.4638, 0.5131], ["Ti", 0.9677, 0.2628, 0.6127], ["Ti", 0.3775, 0.0403, 0.5855], ["O", 0.687, 0.2419, 0.6234], ["O", 0.8683, 0.1311, 0.5031], ["O", 0.7187, 0.4851, 0.9461], ["O", 0.902, 0.2529, 0.7483], ["N", 0.0033, 0.0067, 0.5514], ["O", 0.367, 0.6817, 0.9486], ["O", 0.129, 0.2538, 0.7677], ["Si", 0.8764, 0.6443, 0.559], ["O", 0.0986, 0.7622, 0.5957], ["O", 0.5882, 0.0656, 0.7203], ["N", 0.7603, 0.5733, 0.545], ["Ti", 0.903, 0.4718, 0.8327], ["Si", 0.3944, 0.7967, 0.7647], ["O", 0.5422, 0.2456, 0.9082], ["O", 0.5574, 0.7328, 0.5357], ["O", 0.4212, 0.4136, 0.8819], ["Ti", 0.6087, 0.294, 0.5746], ["Ti", 0.9343, 0.0725, 0.8488], ["O", 0.0871, 0.8658, 0.7678], ["O", 0.6265, 0.1014, 0.7928], ["O", 0.9169, 0.7237, 0.752], ["Si", 0.4344, 0.3253, 0.9213], ["O", 0.3515, 0.7705, 0.5119], ["O", 0.872, 0.7815, 0.5524], ["Ti", 0.7131, 0.4047, 0.6475], ["N", 0.8804, 0.3873, 0.6324], ["Si", 0.1924, 0.3334, 0.9229], ["O", 0.2718, 0.4998, 0.8086], ["Si", 0.9911, 0.1372, 0.5262], ["Ti", 0.5142, 0.7519, 0.6436], ["Ti", 0.8352, 0.6058, 0.7228], ["O", 0.0424, 0.1499, 0.6982], ["O", 0.1589, 0.0207, 0.9481], ["O", 0.7561, 0.0106, 0.5702], ["O", 0.6871, 0.6472, 0.7391], ["O", 0.9776, 0.7717, 0.9021], ["Ti", 0.0873, 0.9315, 0.5936], ["O", 0.9133, 0.8936, 0.4774], ["Ti", 0.9093, 0.8814, 0.7629], ["Si", 0.8003, 0.3392, 0.7629], ["O", 0.1563, 0.6835, 0.8124], ["Si", 0.9519, 0.51, 0.6386], ["O", 0.9561, 0.8854, 0.6297], ["O", 0.3107, 0.2568, 0.9197], ["O", 0.8898, 0.1395, 0.63], ["Si", 0.5921, 0.1731, 0.752], ["N", 0.8726, 0.8819, 0.9708], ["O", 0.8932, 0.9499, 0.817], ["O", 0.0915, 0.261, 0.9417], ["Si", 0.7677, 0.6635, 0.6411], ["O", 0.3525, 0.1495, 0.5458], ["O", 0.5231, 0.8066, 0.8941], ["N", 0.1087, 0.0234, 0.6395], ["O", 0.7193, 0.9067, 0.5056], ["N", 0.7892, 0.3586, 0.8147], ["Si", 0.4577, 0.8273, 0.5343], ["O", 0.1555, 0.8825, 0.8447], ["O", 0.1714, 0.3517, 0.8714], ["O", 0.4677, 0.6278, 0.6061], ["Si", 0.8472, 0.4562, 0.932], ["Ti", 0.6207, 0.9513, 0.7731], ["O", 0.4639, 0.3327, 0.5641], ["O", 0.5041, 0.9466, 0.5107], ["Ti", 0.1344, 0.6796, 0.535], ["O", 0.1458, 0.6232, 0.4825], ["N", 0.965, 0.2364, 0.8367], ["O", 0.1025, 0.7626, 0.6841], ["N", 0.4678, 0.2516, 0.7477], ["Ti", 0.1153, 0.2442, 0.8289], ["N", 0.4548, 0.3675, 0.9704], ["Ti", 0.0076, 0.7433, 0.6412], ["O", 0.4426, 0.8862, 0.5799], ["O", 0.1168, 0.2676, 0.6312], ["Ti", 0.3102, 0.3907, 0.8442], ["Si", 0.9748, 0.6379, 0.893], ["O", 0.4722, 0.9054, 0.7506], ["Ti", 0.8649, 0.9227, 0.5324], ["O", 0.8179, 0.7603, 0.6753]]}, "structure_after_r2scan": {"lattice_angstrom": [[11.81, 0.0, 0.0], [0.0, 11.81, 0.0], [0.0, 0.0, 32.52]], "sites_fractional": [["In", 0.0151, 0.0114, 0.4478], ["In", 0.2219, 0.25, 0.455], ["In", 0.993, 0.5373, 0.4697], ["In", 0.2702, 0.7679, 0.4543], ["In", 0.4806, 0.0174, 0.4498], ["In", 0.7667, 0.2318, 0.466], ["In", 0.4773, 0.4447, 0.4614], ["In", 0.7715, 0.8087, 0.4528], ["P", 0.1034, 0.3946, 0.4162], ["P", 0.3591, 0.1414, 0.4054], ["P", 0.1328, 0.8728, 0.4065], ["P", 0.3869, 0.6168, 0.4159], ["P", 0.6299, 0.3573, 0.414], ["P", 0.8758, 0.1292, 0.4067], ["P", 0.6129, 0.8857, 0.4081], ["P", 0.8691, 0.6417, 0.4156], ["In", 0.0016, 0.2583, 0.3643], ["In", 0.2516, 0.0008, 0.3617], ["In", 0.9994, 0.7495, 0.3643], ["In", 0.2489, 0.5029, 0.368], ["In", 0.5032, 0.2535, 0.3633], ["In", 0.7495, 0.0031, 0.3624], ["In", 0.498, 0.7432, 0.3645], ["In", 0.7465, 0.498, 0.3688], ["P", 0.125, 0.125, 0.3178], ["P", 0.375, 0.375, 0.3178], ["P", 0.125, 0.625, 0.3178], ["P", 0.375, 0.875, 0.3178], ["P", 0.625, 0.125, 0.3178], ["P", 0.875, 0.375, 0.3178], ["P", 0.625, 0.625, 0.3178], ["P", 0.875, 0.875, 0.3178], ["In", 0.0, 0.0, 0.2724], ["In", 0.25, 0.25, 0.2724], ["In", 0.0, 0.5, 0.2724], ["In", 0.25, 0.75, 0.2724], ["In", 0.5, 0.0, 0.2724], ["In", 0.75, 0.25, 0.2724], ["In", 0.5, 0.5, 0.2724], ["In", 0.75, 0.75, 0.2724], ["P", 0.125, 0.375, 0.227], ["P", 0.375, 0.125, 0.227], ["P", 0.125, 0.875, 0.227], ["P", 0.375, 0.625, 0.227], ["P", 0.625, 0.375, 0.227], ["P", 0.875, 0.125, 0.227], ["P", 0.625, 0.875, 0.227], ["P", 0.875, 0.625, 0.227], ["In", 0.0, 0.25, 0.1816], ["In", 0.25, 0.0, 0.1816], ["In", 0.0, 0.75, 0.1816], ["In", 0.25, 0.5, 0.1816], ["In", 0.5, 0.25, 0.1816], ["In", 0.75, 0.0, 0.1816], ["In", 0.5, 0.75, 0.1816], ["In", 0.75, 0.5, 0.1816], ["P", 0.125, 0.125, 0.1362], ["P", 0.375, 0.375, 0.1362], ["P", 0.125, 0.625, 0.1362], ["P", 0.375, 0.875, 0.1362], ["P", 0.625, 0.125, 0.1362], ["P", 0.875, 0.375, 0.1362], ["P", 0.625, 0.625, 0.1362], ["P", 0.875, 0.875, 0.1362], ["In", 0.003, 0.0012, 0.0887], ["In", 0.2535, 0.2448, 0.089], ["In", 0.0047, 0.4989, 0.0886], ["In", 0.2466, 0.7494, 0.0903], ["In", 0.5001, 0.9969, 0.0883], ["In", 0.7617, 0.241, 0.0914], ["In", 0.5044, 0.4962, 0.0917], ["In", 0.749, 0.7488, 0.0886], ["P", 0.1391, 0.377, 0.0432], ["P", 0.3779, 0.1204, 0.0396], ["P", 0.1278, 0.8758, 0.043], ["P", 0.3677, 0.6083, 0.0465], ["P", 0.6298, 0.3619, 0.049], ["P", 0.8859, 0.1307, 0.0397], ["P", 0.6168, 0.8658, 0.0402], ["P", 0.8767, 0.6245, 0.0421], ["In", 0.0068, 0.2731, 0.9941], ["In", 0.2567, 0.9886, 0.993], ["In", 0.9876, 0.7675, 0.996], ["In", 0.3013, 0.4566, 0.9943], ["In", 0.5251, 0.237, 0.9975], ["In", 0.7529, 0.9966, 0.0001], ["In", 0.4525, 0.7522, 0.0002], ["In", 0.7537, 0.4792, 0.0043], ["N", 0.7413, 0.5416, 0.6665], ["Ti", 0.1233, 0.7355, 0.7363], ["N", 0.8966, 0.6306, 0.6113], ["O", 0.622, 0.1081, 0.4822], ["Si", 0.0308, 0.1972, 0.7428], ["Si", 0.2297, 0.77, 0.8354], ["O", 0.558, 0.0261, 0.8819], ["O", 0.33, 0.1564, 0.6228], ["Si", 0.7312, 0.8724, 0.6849], ["O", 0.5594, 0.1196, 0.5676], ["N", 0.6186, 0.44, 0.6013], ["O", 0.8845, 0.3796, 0.9689], ["N", 0.6825, 0.2867, 0.7327], ["O", 0.0373, 0.0838, 0.7721], ["Ti", 0.4783, 0.4881, 0.6364], ["O", 0.2399, 0.3394, 0.559], ["N", 0.7418, 0.8909, 0.7371], ["Ti", 0.488, 0.9364, 0.6837], ["N", 0.7669, 0.1608, 0.8749], ["O", 0.1521, 0.8741, 0.5243], ["O", 0.276, 0.7226, 0.8789], ["O", 0.3917, 0.8404, 0.6607], ["Ti", 0.6693, 0.0702, 0.6171], ["Ti", 0.8766, 0.8882, 0.914], ["Ti", 0.9825, 0.0329, 0.6616], ["O", 0.0292, 0.478, 0.8079], ["Ti", 0.2119, 0.4511, 0.5969], ["O", 0.713, 0.3187, 0.5319], ["Ti", 0.1945, 0.1759, 0.6561], ["O", 0.3333, 0.4434, 0.6319], ["O", 0.6475, 0.118, 0.9647], ["Si", 0.5493, 0.6065, 0.7266], ["O", 0.3145, 0.2714, 0.8113], ["Ti", 0.3136, 0.2052, 0.7561], ["O", 0.12, 0.6955, 0.9622], ["O", 0.7386, 0.9047, 0.8878], ["Ti", 0.1514, 0.9955, 0.7932], ["O", 0.9512, 0.5648, 0.6843], ["O", 0.9391, 0.9603, 0.7088], ["O", 0.8318, 0.4738, 0.7538], ["O", 0.9977, 0.2488, 0.5551], ["O", 0.4644, 0.6779, 0.7556], ["N", 0.597, 0.8321, 0.672], ["Ti", 0.1628, 0.9936, 0.8887], ["O", 0.6112, 0.883, 0.8201], ["Ti", 0.6104, 0.6029, 0.564], ["O", 0.8327, 0.4204, 0.4791], ["O", 0.9971, 0.6002, 0.532], ["O", 0.5003, 0.6084, 0.6778], ["O", 0.0807, 0.5077, 0.6216], ["O", 0.3077, 0.9379, 0.8927], ["O", 0.9102, 0.5737, 0.9295], ["O", 0.9711, 0.9996, 0.8895], ["Ti", 0.2342, 0.0037, 0.515], ["O", 0.535, 0.478, 0.7444], ["O", 0.2728, 0.215, 0.703], ["Si", 0.6087, 0.9022, 0.8694], ["O", 0.2313, 0.5765, 0.5645], ["O", 0.341, 0.8047, 0.808], ["O", 0.3148, 0.9519, 0.4716], ["O", 0.2756, 0.0575, 0.7676], ["Si", 0.8306, 0.2785, 0.854], ["N", 0.6609, 0.6995, 0.6058], ["O", 0.2699, 0.9794, 0.5745], ["O", 0.5502, 0.3778, 0.6743], ["N", 0.8652, 0.3991, 0.8796], ["O", 0.5191, 0.0279, 0.6331], ["O", 0.1333, 0.5798, 0.7456], ["Ti", 0.384, 0.8173, 0.9136], ["Si", 0.5521, 0.3551, 0.7243], ["O", 0.0928, 0.6004, 0.8837], ["N", 0.2125, 0.469, 0.9375], ["Si", 0.1399, 0.5518, 0.7943], ["O", 0.7515, 0.9845, 0.6556], ["O", 0.2719, 0.7769, 0.7342], ["N", 0.1623, 0.0972, 0.8434], ["O", 0.8793, 0.6161, 0.8502], ["Si", 0.3491, 0.2864, 0.5346], ["Ti", 0.203, 0.6256, 0.9252], ["O", 0.6034, 0.4901, 0.505], ["N", 0.3558, 0.333, 0.4858], ["N", 0.1174, 0.1167, 0.4925], ["Ti", 0.628, 0.0143, 0.5263], ["O", 0.39, 0.8912, 0.9676], ["Ti", 0.6334, 0.1387, 0.9069], ["Si", 0.7358, 0.4519, 0.5133], ["Ti", 0.9729, 0.2652, 0.611], ["Ti", 0.3982, 0.0669, 0.5896], ["O", 0.6812, 0.2274, 0.6209], ["O", 0.8798, 0.1248, 0.502], ["O", 0.7135, 0.4798, 0.9426], ["O", 0.909, 0.2599, 0.7445], ["N", 0.9983, 0.0109, 0.5556], ["O", 0.3604, 0.684, 0.9461], ["O", 0.132, 0.2675, 0.767], ["Si", 0.8846, 0.6397, 0.5572], ["O", 0.1152, 0.7659, 0.5926], ["O", 0.5776, 0.0557, 0.7158], ["N", 0.7699, 0.5633, 0.5438], ["Ti", 0.881, 0.4806, 0.8242], ["Si", 0.3862, 0.7883, 0.7609], ["O", 0.5389, 0.2565, 0.9063], ["O", 0.5524, 0.7072, 0.5266], ["O", 0.4302, 0.4315, 0.8774], ["Ti", 0.607, 0.2928, 0.5734], ["Ti", 0.8856, 0.0647, 0.8483], ["O", 0.0787, 0.8691, 0.7647], ["O", 0.6412, 0.0964, 0.7858], ["O", 0.9147, 0.7232, 0.7467], ["Si", 0.4349, 0.3436, 0.9167], ["O", 0.3357, 0.7553, 0.5212], ["O", 0.8746, 0.7788, 0.5524], ["Ti", 0.7153, 0.3992, 0.6464], ["N", 0.8796, 0.3864, 0.6289], ["Si", 0.1838, 0.3392, 0.9174], ["O", 0.2549, 0.4949, 0.8118], ["Si", 0.9994, 0.1349, 0.5271], ["Ti", 0.5024, 0.745, 0.6335], ["Ti", 0.831, 0.6064, 0.7212], ["O", 0.0559, 0.1605, 0.6957], ["O", 0.154, 0.0162, 0.9433], ["O", 0.7421, 0.0099, 0.5695], ["O", 0.6787, 0.6473, 0.7328], ["O", 0.9611, 0.7707, 0.8996], ["Ti", 0.1077, 0.936, 0.589], ["O", 0.9162, 0.8915, 0.4798], ["Ti", 0.9021, 0.8859, 0.7565], ["Si", 0.7998, 0.3356, 0.7595], ["O", 0.1478, 0.6853, 0.8095], ["Si", 0.9512, 0.5091, 0.6384], ["O", 0.9735, 0.8939, 0.6274], ["O", 0.3104, 0.2806, 0.9056], ["O", 0.9057, 0.1423, 0.6316], ["Si", 0.5973, 0.1658, 0.7457], ["N", 0.8685, 0.886, 0.9697], ["O", 0.8719, 0.9586, 0.8062], ["O", 0.1013, 0.257, 0.9416], ["Si", 0.7654, 0.6594, 0.637], ["O", 0.3437, 0.1438, 0.5362], ["O", 0.5286, 0.811, 0.8932], ["N", 0.1293, 0.0369, 0.6363], ["O", 0.7191, 0.8997, 0.5059], ["N", 0.7849, 0.345, 0.8109], ["Si", 0.4583, 0.8012, 0.5381], ["O", 0.1509, 0.8827, 0.8414], ["O", 0.1507, 0.3478, 0.8668], ["O", 0.4671, 0.6069, 0.5992], ["Si", 0.8419, 0.4528, 0.9274], ["Ti", 0.6196, 0.9461, 0.7683], ["O", 0.461, 0.3215, 0.5608], ["O", 0.4948, 0.9272, 0.5179], ["Ti", 0.1786, 0.7, 0.5372], ["O", 0.1527, 0.6571, 0.4845], ["N", 0.9527, 0.207, 0.8376], ["O", 0.0919, 0.7554, 0.6819], ["N", 0.4744, 0.2458, 0.745], ["Ti", 0.1055, 0.2334, 0.8269], ["N", 0.4404, 0.3702, 0.9676], ["Ti", 0.0138, 0.7485, 0.6356], ["O", 0.4628, 0.8317, 0.5865], ["O", 0.1211, 0.2905, 0.6292], ["Ti", 0.3074, 0.3854, 0.846], ["Si", 0.9635, 0.6372, 0.8898], ["O", 0.468, 0.8942, 0.7465], ["Ti", 0.8667, 0.923, 0.5342], ["O", 0.8112, 0.7611, 0.6695]]}, "definitions": "The barrier for holes is the channel's valence edge less the insulator's, and that for electrons is the insulator's conduction edge less the channel's. By our own rule, the glass's valence edge passes over one filled level for every 20 anions, which in oxides usually puts it 0.2 to 0.7 eV under the highest, and with nitrogen can put it further. Its conduction edge passes over up to as many empty levels that are spread over fewer than ten atoms.", "run_times": ["r²SCAN and HSE06 on the channel's crystal in our DFT code (8 atoms): 28 s on 16 vCPUs (AMD EPYC).", "melt, quench and vibrations of the glass with PET-MAD, 6 runs (113 atoms): 1,363 to 2,914 s each on 4 vCPUs (AMD EPYC, Intel Xeon).", "r²SCAN relaxation of the glass in our DFT code, 6 runs (113 atoms): 298 to 844 s each on 16 vCPUs (Intel Xeon).", "levels of the glass in our DFT code, once with HSE06 and twice with dielectric-dependent PBE0, 6 runs (113 atoms): 553 to 2,884 s each on 16 vCPUs (AMD EPYC, Intel Xeon).", "melt and quench of the insulator on the channel with PET-MAD, 10 runs (254 atoms): 646 to 1,513 s each on 16 vCPUs (AMD EPYC, Intel Xeon).", "r²SCAN relaxation of the stack in our DFT code, 10 runs (254 atoms): 183 to 639 s each on 16 vCPUs (AMD EPYC, Intel Xeon)."]}